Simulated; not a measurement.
{"formula": "La3Ir2PtZn3", "space_group": "P-62m", "property": "plasma frequency and Fermi velocity", "method": {"name": "r²SCAN", "program": "The DFT code and BoltzTraP2 26.3.1", "known_error": "In our tests on 28 metals, its plasma frequencies missed the measured ones by 13% in the median and were mostly too high, most of all in the magnets Fe and FeSn, at 1.7 and 2.6 times the measured."}, "notes": ["BoltzTraP2 interpolated the bands from 252 irreducible k-points. The sums over the Fermi surface are at 300 K, without spin–orbit coupling. The plasma frequency is Drude's, unscreened. All electrons are taken to have one mean free path λ, which isn't calculated. Correlations that make electrons heavier are left out."], "structure": {"cell": {"a": 7.366, "c": 4.035}, "sites": [["La", "3f", 0.4201, 0, 0], ["Ir", "2d", "1/3", "2/3", 0.5], ["Pt", "1a", 0, 0, 0], ["Zn", "3g", 0.766, 0, 0.5]], "relaxed_in": "r²SCAN", "starting_structure": "a calculated one from the Open Quantum Materials Database"}, "values": {"plasma_frequency_eV": 3.15, "rms_fermi_velocity_1e5_m_per_s": 3.85, "resistivity_times_mean_free_path_1e-16_ohm_m2": 21.2, "lowest_plasma_frequency_eV": 2.8, "highest_plasma_frequency_eV": 3.74, "resistivity_times_mean_free_path_along_best_axis_1e-16_ohm_m2": 14.0, "resistivity_times_mean_free_path_along_worst_axis_1e-16_ohm_m2": 28.4}, "ground_state": {"method": "r²SCAN", "program": "dft", "energy_above_hull_meV_per_atom": 10, "magnetic_order": "none"}, "notes_on_the_results": {"notes": ["The plasma frequency is 2.80 eV in the ab plane and 3.74 along c, with a root mean square of 3.15. On their own k-mesh, these sums have 0.54 states per eV and atom at the Fermi level.", "The resistivity times λ is 28.4 × 10⁻¹⁶ Ω m² in the ab plane and 14.0 along c, with a harmonic mean of 21.2."]}, "run_times": {"this_property": ["r²SCAN single point with band energies, 2 runs (9 atoms, 270 k-points): 32 s (bands at 56 k-points) and 43 s (bands at 108 k-points) on 4 vCPUs (AMD EPYC).", "r²SCAN single point with band energies, 3 runs (9 atoms, 270 k-points): from 21 s (bands at 252 k-points) to 35 s (bands at 320 k-points) on 16 vCPUs (AMD EPYC), summing to 86 s.", "BoltzTraP2, band interpolation and Boltzmann transport, 3 runs (9 atoms, 5 bands): from 6 s (108 irreducible k-points) to 8 s (252 irreducible k-points) on 4 vCPUs (AMD EPYC), summing to 21 s.", "Together these used 29 vCPU-minutes."]}}